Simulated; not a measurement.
{"formula": "Nb5GaSn2", "space_group": "I4/mcm", "property": "dilute substitutional solute", "of": {"solute": "Cu"}, "method": {"name": "r²SCAN supercell, relaxed in a fixed cell and corrected for its strain", "program": "dft", "known_error": "In pure non-magnetic metals, plain r²SCAN missed 22 measured heats of solution by 0.13 eV on average and up to 0.5, 32 changes of volume by 0.6 Å³ and up to 3.8, with transition metals' the worst, and 18 bindings with a vacancy by 0.07 eV and up to 0.2, and all three heats at saturation were 0.3 to 0.7 eV too high; no compound was checked."}, "notes": ["One atom of Cu took the place of one of Ga or Sn or Nb in a supercell of 48 atoms that repeats every 10.7 Å, and the atoms were relaxed in the fixed cell. Each of four unlike sites was calculated.", "An element's sites are numbered in the order in which the structure lists them.", "The values leave out spin–orbit coupling."], "values": {"replaces": "Ga", "heat_of_solution_from_its_element_eV": 0.29, "chemical_potential_of_the_replaced_atom_for_that_heat_from_its_element_eV": -0.94, "heat_of_solution_at_saturation_eV": 0.29, "change_of_volume_Å3_per_solute_atom": -2.1}, "structure": {"cell": {"a": 10.676, "c": 5.154}, "sites": [["Nb", "4b", 0, 0.5, 0.25], ["Nb", "16k", 0.0711, 0.217, 0], ["Ga", "4a", 0, 0, 0.25], ["Sn", "8h", 0.1685, 0.6685, 0]], "relaxed_in": "r²SCAN", "starting_structure": "a measured one from the Crystallography Open Database"}, "ground_state": {"method": "r²SCAN", "program": "dft", "energy_above_hull_meV_per_atom": 0, "magnetic_order": "none"}, "notes_on_the_results": {"notes": ["Its heat of solution on Ga is 0.29 eV, counted from fcc Cu (space group Fm-3m). That is for the growth of the host that favours the solute most, with a chemical potential, counted from the element at 0 K, of −0.94 eV for Ga, in equilibrium with solid Nb₆Sn₅ from the Materials Project and solid Nb₃Sn from the Materials Project. The heat would be 0.74 eV on Sn, 0.86 eV on Nb1 and 1.25 eV on Nb2, in the growth that favours each. So those differences needn't be site preferences. The Cu prefers the site of Ga to that of Nb1 by 0.67 eV where the host is grown poorest in Ga, the site of Ga to that of Sn by 0.35 eV where it is poorest in Sn, and the site of Ga to that of Nb1 by 0.17 eV where it is poorest in Nb. None of the compounds of Cu that were calculated would form first in that growth, so the heat at saturation is the same. The higher the heat at saturation, the less dissolves.", "With the Cu on Ga, relaxing moves the nearest atoms: 2 Ga by 0.05 Å inwards; 8 Nb by 0.03 Å inwards. The Cu stays on the site, and as nearest neighbours has 2 Ga at 2.53 Å and 8 Nb at 2.73 Å. By the cell's stress and the host's bulk modulus, each atom of Cu would shrink the crystal by 2.1 Å³, or 12% of a mean atom's volume. The Cu has next to no moment.", "On Sn the Cu would change the volume by −7.9 Å³, and has 10 Nb at 2.73 to 2.97 Å. On Nb1 it would change the volume by −4.0 Å³, and has 2 Nb at 2.65 Å and 4 Sn at 2.74 Å. On Nb2 it would change the volume by −2.3 Å³, and has 2 Ga at 2.62 Å, 4 Sn at 2.73 to 3.09 Å and 5 Nb at 3.05 to 3.35 Å.", "No site between the atoms was calculated. Each cell was relaxed again after the Cu had been pushed 0.3 Å off its place, so that no symmetry could hold it. That gained no more than 0.02 eV. A lower form may still have been missed. Zero-point motion and the entropy of vibrations are left out."]}, "run_times": {"this_property": ["Choice of a supercell: 3 s on 16 vCPUs (AMD EPYC).", "r²SCAN single point, 14 runs: from 25 s (48 atoms, 16 k-points, spin-polarised) to 4.4 min (48 atoms, 200 k-points) on 16 vCPUs, summing to 24 min.", "r²SCAN relaxation in a fixed cell, 13 runs (48 atoms, 16 k-points): from 19 s (5 steps) to 73 s (9 steps) on 16 vCPUs, summing to 8.1 min.", "Together these used 8.4 vCPU-hours.", "Its runs, timed or not, include those on the perfect crystal, but not any shared ones behind its elements' energies and its competing phases."]}}